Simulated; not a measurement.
{"formula": "Zn3Al2Se6", "space_group": "R3", "property": "band gap", "method": {"name": "HSE06, without phonons or spin–orbit coupling, but for the values that name the coupling", "program": "dft", "known_error": "In our tests on 150 semiconductors to which it gave 1 to 4 eV, HSE06 missed the measured gap by 0.3 eV on average, and was up to about 1 eV too narrow in ionic ones."}, "notes": ["HSE06's band edges were sought on its k-mesh, at points where the ground state's bands lie at or near their edges, and where its own levels pointed to a narrower gap. So a place that symmetry doesn't fix is usually taken from those bands, and is only rough.", "In our tests on 16 gaps under 4 eV, HSE06 with the coupling was 0.2 eV narrower than measured on average, and it can be 1 eV narrower in an ionic crystal.", "Coordinates of k are in the reciprocal axes of the conventional cell."], "structure": {"cell": {"a": 6.871, "c": 19.322}, "sites": [["Zn", "9b", 0.0058, 0.3153, 0], ["Al", "3a", 0, 0, 0.1646], ["Al", "3a", 0, 0, 0.501], ["Se", "3a", 0, 0, 0.29], ["Se", "3a", 0, 0, 0.6267], ["Se", "3a", 0, 0, 0.9476], ["Se", "9b", 0.0031, 0.3348, 0.1273]], "relaxed_in": "r²SCAN", "starting_structure": "a calculated one, made by putting other elements into a structure from the Materials Project or the Crystallography Open Database and relaxing it with the learned potential PET-OMat"}, "values": {"band_gap_eV": 2.84, "gap_type": "indirect, but nearly direct", "valence_top_at": "near k = (0.02, 0.11, 0)", "conduction_bottom_at": "Γ", "least_direct_gap_eV": 2.85, "least_direct_gap_at": "Γ", "band_gap_with_spin_orbit_eV": 2.78}, "ground_state": {"method": "r²SCAN", "program": "dft", "energy_above_hull_meV_per_atom": 21, "band_gap_eV": 2.37, "magnetic_order": "none"}, "notes_on_the_results": {"notes": ["At their nearest, the two edges' k-points lie 0.13 Å⁻¹ apart.", "The gap with spin–orbit coupling is HSE06's, less the 0.06 eV that the coupling takes from the gap in r²SCAN on this structure."]}, "run_times": {"this_property": ["HSE06 single point with band energies (11 atoms, 50 k-points, bands at 3 k-points): 40 s on 16 vCPUs (AMD EPYC).", "r²SCAN+SOC single point with band energies (11 atoms, 50 k-points, with a search for the band edges over many further k-points): 38 s on 16 vCPUs (AMD EPYC).", "Together these used 21 vCPU-minutes.", "Of these, the runs added for a study of the band edges with spin–orbit coupling (methods run: r²SCAN+SOC) used 10 vCPU-minutes.", "A calculation may also rest on runs that weren't added for it."]}}